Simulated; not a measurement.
{"formula": "Sc5CoIn2", "space_group": "Pbam", "property": "magnetic ground state among collinear orders", "method": {"name": "r²SCAN", "program": "dft", "known_error": "On metals of V to Ni other than oxides and halides in our tests, it told rightly whether a magnet has a net moment or is an antiferromagnet in 82 of 96, made strong magnets' net moments 14% too large on average, and gave moments to 13 of 22 that have no magnetic order. Its competing phases and elements may have used any of our builds. Put on one zero, their energies agreed within 0.13 meV per atom in nine of ten, but about one magnetic run in fifty ended in another state."}, "notes": ["The moments are spins alone, and a site's is that within a sphere whose radius is about 0.4 of its atom's shortest bond.", "A label such as Sc1 counts that element's sites, in the structure's order.", "r²SCAN puts the magnetic metals Cr, Fe and Co too low in energy beside many of their compounds, so one that has been made can seem unstable, most of all where that element is among its competing phases.", "Plain r²SCAN's moments in the antiferromagnetic metals that we tested were about right where the measured ones are large, but 1 to 2 μB too high where those are about 2 μB or less. Plain r²SCAN also gives moments, small or large, to many metals that have no magnetic order."], "caution": "Some of these results are doubtful; see the notes after them.", "values": {"magnetic_order": "antiferromagnetic", "kind_of_order_is_decided_in_this_method": false, "net_moment_μB_per_formula_unit": 0.0, "site_moments_μB": {"Sc1": [0.12, -0.12], "Sc2": [0.15, -0.15], "Sc3": [0.21, -0.21], "Co": [1.59, -1.59], "In": [0.04, -0.04]}, "list_of_orders": [{"order": "parallel spins on Co", "energy_meV_per_magnetic_atom": 0}, {"order": "spins opposed in none of the Co–Co pairs at 4.68 Å, all at 6.20 Å and half at 6.68 Å", "energy_meV_per_magnetic_atom": 1.8}, {"order": "the ground state's order (spins opposed in none of the Co–Co pairs at 4.68 Å, none at 6.20 Å and all at 6.68 Å)", "energy_meV_per_magnetic_atom": 2.4}, {"order": "spins opposed in none of the Co–Co pairs at 4.68 Å, none at 6.20 Å and half at 6.68 Å", "energy_meV_per_magnetic_atom": 2.9}, {"order": "spins opposed in all of the Co–Co pairs at 4.68 Å, none at 6.20 Å and none at 6.68 Å", "energy_meV_per_magnetic_atom": 87}]}, "structure": {"cell": {"a": 6.208, "b": 11.87, "c": 4.664}, "sites": [["Sc", "2a", 0, 0, 0], ["Sc", "4g", 0.1015, 0.2798, 0], ["Sc", "4h", 0.1704, 0.5946, 0.5], ["Co", "2c", 0, 0.5, 0], ["In", "4h", 0.143, 0.8517, 0.5]], "relaxed_in": "r²SCAN", "starting_structure": "a calculated one from the Alexandria database"}, "ground_state": {"method": "r²SCAN", "program": "dft", "energy_above_hull_meV_per_atom": 69}, "notes_on_the_results": {"notes": ["By their coarse meshes of k-points, the list's energies can be several meV off.", "The magnetic order is undecided, since the lowest states are too close to rank with confidence. The values are for one of them. Spins are parallel out to 6.21 Å, and opposed in all of the Co–Co pairs at 6.70 Å and in none at 7.76 Å. The spins form alternating (010) layers, 5.9 Å apart.", "This is the lowest state found from ten collinear starts. The list's distances and energies, per Co, are from rougher runs with fewer k-points, on the structure relaxed from parallel spins. With the two compared states relaxed and with the full k-points, this state lies 1.9 meV per Co below the state whose large Co spins are parallel. The list leaves out further states, from +52 up."]}}